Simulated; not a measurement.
{"material": "A free film of non-polar orthorhombic (Pbcn) ZrO2 with (100) faces, 6 layers of cations thick, with its lattice free, bare", "series": ["A free film of non-polar orthorhombic (Pbcn) ZrO2 with (100) faces, 6 layers of cations thick, bare. What changes is the strain.", "A free film of ZrO2 with faces that come from the fluorite cube's {100}, 6 layers of cations thick, with its lattice free, bare. What changes is the phase and its face.", "A free film of a compound in the phase non-polar orthorhombic (Pbcn) with (100) faces, 6 layers of cations thick, with its lattice free, bare. What changes is the compound."], "method": "Plane-wave PAW DFT in VASP 6.6.1, with static nuclei and a 600 eV cutoff, on a neutral periodic film of Zr12O24 with 14 Å of vacuum and a dipole correction. It was cut from the crystal's r²SCAN+rVV10 structure (indexed on a cell of 5.029, 5.615 and 5.183 Å at 90.0°, 90.0° and 90.0°), with a face of 5.183 × 5.615 Å at 90.0°. Energies are on a 2×2 k-mesh that is shifted off Γ. Levels are on a 2×2 one with Γ, which can miss a band's edge, and so are HSE06's energies, as differences from r²SCAN+rVV10's. One-shot HSE06 is HSE06's energy and levels on r²SCAN+rVV10's orbitals, without self-consistency. There is no vibrational energy, substrate or electrode. It began as the film that was found at that lattice with the help of the learned potential PET-MAD, whose search is in its own record, and r²SCAN+rVV10 then relaxed its atoms and its face's cell, with steps from PET-MAD. Areas are those before that, and its bonds are compared with the crystal's with that strain undone. That ended out of its phase, so it also freed 1 other form from that lattice. This one ended lowest, and came from another start than the first. The energy gained by freeing the lattice counts from the lower of that start and the first. Every atom was free, with no symmetry. The other functionals' values are single points on that structure and on its crystal's. By our own marks, a film keeps its phase if at most a twentieth of its middle layers' bonds break, as few are new, and as vectors they lie within 0.35 Å of the crystal's on average. A bond that moves by over 1.2 Å counts as broken.", "known_errors": ["r²SCAN+rVV10's bare surface energies, as means over Wulff shapes, against 17 measured on oxides, nearly all by calorimetry on powders: 28% off on average (our mark is 25%), and 7 are too large in size; the changes between them are 79% off (mark 50%), and 37 of 49 go the right way. This missed our marks. The measurements disagree too: monoclinic ZrO2 has 3.45 J/m² by its heat of solution (Radha et al., 2009), and 1.93 by that of adsorbing water (Drazin and Castro, 2015).", "r²SCAN+rVV10's shifts of the outer atoms, against 18 from diffraction on TiO2, Al2O3, MgO and ZnO: 64% off on average (our mark is 40%), and 12 are too large in size; 16 of 18 have the right sign. This missed our marks.", "The crystals' ionisation energies in HSE06, one-shot or self-consistent, against 9 from photoemission on oxides and GaN: 7% off on average (our mark is 10%), and 3 are too large in size; the changes between them are 71% off (mark 50%), and 24 of 27 go the right way. This missed our marks.", "A search with twice the effort, from another seed, found a lower form, by over 0.02 J/m², in 0 of 40 bare films that keep their phase. The largest gain was 0.00 J/m², or 0% of their mean surface energy.", "The records give the forms so found, but a film with no such start may have missed as much.", "In PBEsol, Quantum ESPRESSO's energies for each area differ from VASP's by 1.1% on average, in 82 of our bare films.", "On average over the 319 of our bare ZrO2 films that had both, one-shot HSE06 differs from self-consistent HSE06 by 0.2% in the energy for each area, +0.05 eV (+0.6%) in the ionisation energy and +0.12 eV (+2.4%) in the gap."], "doubts": ["Some of these results are doubtful; see the notes after them."], "thickness_at_the_crystal's_density_nm": 1.51, "r²SCAN+rVV10_phase": "Of the 36 bonds that its middle has as cut, it has broken 8, and it has made 8 new. As vectors they lie 0.81 Å from the crystal's. The coordination there is 6.7. So it has left its phase, as it was cut. Of the compound's crystals that we calculated, each turned and strained to fit, the nearest to its middle is monoclinic (P2₁/c), with the atoms a root-mean-square 0.04 Å off, and the next is non-polar orthorhombic (Pbcn), at 0.41 Å.", "energies": {"about": "The film's energy over that of its crystal, for the area of its two faces, so it's their mean.", "excess_energy_J_per_m2": {"r²SCAN+rVV10": 1.382, "r²SCAN": 1.225, "PBEsol": 0.99, "LDA": 1.074, "one-shot HSE06": 1.178, "HSE06": 1.165, "spread_as_percent_of_the_main_value": 28}, "the_compound's_usual_phase": "monoclinic (P2₁/c)", "the_film's_energy_over_that_phase's_crystal_meV_per_cation": {"r²SCAN+rVV10": 560.7, "r²SCAN": 496.7, "PBEsol": 459.1, "LDA": 523.2, "one-shot HSE06": 465.2, "HSE06": 464.7}, "its_own_crystal's_part_of_that_meV_per_cation": {"r²SCAN+rVV10": 142.5, "r²SCAN": 125.9, "PBEsol": 159.5, "LDA": 198.1, "one-shot HSE06": 108.6, "HSE06": 112.1}}, "r²SCAN+rVV10_stress": {"principal_strains_percent": [0.48, -5.26], "energy_gained_by_freeing_the_lattice_meV_per_cation": 88.1}, "levels_eV": {"the_top's_vacuum_over_the_bottom's": {"r²SCAN+rVV10": 0.0, "r²SCAN": 0.0, "PBEsol": 0.0, "LDA": 0.0, "HSE06": 0.0}, "about_the_edges": "Against the vacuum beside each face. The film's own edges are its last filled and first empty levels, wherever in the film they lie.", "the_film's_own_edges": {"r²SCAN+rVV10": {"top": {"ionisation_energy": 7.55, "electron_affinity": 3.59}, "bottom": {"ionisation_energy": 7.56, "electron_affinity": 3.59}, "gap": 3.96}, "one-shot HSE06": {"top": {"ionisation_energy": 8.29, "electron_affinity": 3.16}, "bottom": {"ionisation_energy": 8.29, "electron_affinity": 3.16}, "gap": 5.13}, "HSE06": {"top": {"ionisation_energy": 8.27, "electron_affinity": 3.26}, "bottom": {"ionisation_energy": 8.27, "electron_affinity": 3.26}, "gap": 5.01}}}, "r²SCAN+rVV10_structure": {"about": "Coordinations are Hoppe's effective ones, with their weighted bond lengths. An anion's charge is Bader's, with its hydrogens'. A face's anions are those down to 1.2 Å under its outer layer of cations.", "space_group_within_0.05_A": "P2_1/c", "its_cut_leaves_two_like_faces": true, "the_crystal": {"coordination": 5.7, "bond_A": 2.096, "bader_charge_e": 2.69, "anions": ["8 O on 3 cations at 2.11 Å, -1.34 e"]}, "layers_of_cations_from_the_top": {"coordination": [5.2, 6.7, 6.7, 6.7, 6.7, 5.2], "bond_A": [2.086, 2.138, 2.143, 2.143, 2.138, 2.086], "bader_charge_e": [2.58, 2.66, 2.67, 2.67, 2.66, 2.58]}, "spacings_between_them_A": [2.218, 2.812, 2.262, 2.812, 2.218], "their_changes_from_the_crystal's_percent": [-11.8, 11.8, -10.1, 11.8, -11.8], "each_face's_anions_and_any_foreign_ones_inside": {"top": ["2 O on 2 cations at 1.98 Å, -1.21 e", "2 O on 4 cations at 2.25 Å, -1.39 e"], "bottom": ["2 O on 2 cations at 1.98 Å, -1.21 e", "2 O on 4 cations at 2.25 Å, -1.39 e"]}, "cell_A": [[5.208, 0.0, 0.0], [0.0, 5.319, 0.0], [0.0, 0.0, 28.4]], "fractional_positions": {"O": "0.0863 0.4006 0.7535; 0.9580 0.9007 0.7534; 0.5112 0.8575 0.6899; 0.5330 0.3575 0.6899; 0.0159 0.3277 0.6661; 0.0282 0.8277 0.6661; 0.4356 0.2538 0.6021; 0.6082 0.7539 0.6021; 0.9329 0.0922 0.5764; 0.1111 0.5923 0.5763; 0.5138 0.0131 0.5094; 0.5300 0.5131 0.5094; 0.0137 0.4864 0.4906; 0.0300 0.9864 0.4906; 0.4327 0.4071 0.4236; 0.6109 0.9072 0.4236; 0.9357 0.2455 0.3979; 0.1083 0.7456 0.3979; 0.5159 0.1716 0.3339; 0.5282 0.6716 0.3339; 0.0330 0.1417 0.3101; 0.0111 0.6417 0.3101; 0.5862 0.0986 0.2466; 0.4579 0.5986 0.2465", "Zr": "0.8423 0.6013 0.7169; 0.2021 0.1013 0.7169; 0.7220 0.0878 0.6388; 0.3220 0.5878 0.6388; 0.2271 0.2559 0.5398; 0.8166 0.7559 0.5398; 0.3166 0.7436 0.4602; 0.7271 0.2436 0.4602; 0.8219 0.9115 0.3612; 0.2219 0.4115 0.3612; 0.7020 0.3979 0.2831; 0.3422 0.8978 0.2831"}}, "notes_on_the_results": {"doubts": ["ZrO2's free Pbcn crystal isn't quite a minimum in r²SCAN+rVV10. ", "This film has left the phase that it was cut from, so its values are those of the lowest form that was found, and its energy for each area isn't that phase's surface energy. "]}, "run_times": ["a crystal's r²SCAN+rVV10 relaxation in VASP, with steps from PET-MAD, 10 runs (12 to 24 atoms): 274 to 1,537 s each on 16 vCPUs (AMD EPYC, Intel Xeon).", "a search of the faces with the learned potential PET-MAD, 2 runs (36 atoms): 157 to 370 s each on 16 vCPUs (Intel Xeon).", "a film's r²SCAN+rVV10 relaxation in VASP, with steps from PET-MAD, 9 runs (36 atoms): 567 to 2,235 s each on 16 vCPUs (AMD EPYC, Intel Xeon).", "relaxations with the learned potential PET-MAD, 5 runs (36 atoms): 32 to 82 s each on 8 vCPUs (AMD EPYC, Intel Xeon).", "a film's single points in VASP, in r²SCAN+rVV10, r²SCAN, PBEsol and the LDA, with Bader's charges by critic2 (36 atoms): 727 s on 16 vCPUs (AMD EPYC).", "a film's one-shot HSE06 single point in VASP, after one in r²SCAN+rVV10 (36 atoms): 398 s on 16 vCPUs (AMD EPYC).", "a film's HSE06 single point in VASP, after one in r²SCAN+rVV10 (36 atoms): 2,043 s on 32 vCPUs (Intel Xeon).", "a crystal's single points in VASP, in r²SCAN+rVV10, r²SCAN, PBEsol and the LDA, with Bader's charges by critic2 (12 atoms): 203 s on 8 vCPUs (AMD EPYC).", "a crystal's one-shot HSE06 single point in VASP, after one in r²SCAN+rVV10, 3 runs (12 atoms): 144 to 199 s each on 8 vCPUs (AMD EPYC).", "a crystal's HSE06 single point in VASP, after one in r²SCAN+rVV10 (12 atoms): 661 s on 16 vCPUs (AMD EPYC).", "a crystal's single points in VASP, in r²SCAN+rVV10, r²SCAN, PBEsol and the LDA, with Bader's charges by critic2, 2 runs (12 atoms): 179 to 256 s each on 16 vCPUs (AMD EPYC).", "a crystal's HSE06 single point in VASP, after one in r²SCAN+rVV10, 2 runs (12 atoms): 838 to 1,148 s each on 32 vCPUs (AMD EPYC).", "a crystal's r²SCAN+rVV10 relaxation in VASP, with steps from PET-MAD, 2 runs (12 atoms): 330 to 446 s each on 8 vCPUs (Intel Xeon)."]}